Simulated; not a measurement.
{"formula": "Ge3SeS2", "space_group": "P2_1/m", "property": "point defect", "of": {"defect": "interstitial Se"}, "method": {"name": "r²SCAN+rVV10 supercell at one k-point, searched from several starting structures in PBEsol, corrected for its size, and set against HSE06's band edges", "program": "VASP 6.6.1, with our DFT code for the band edges and the permittivity, and pydefect 0.10.1 for the correction"}, "notes": ["Charges from 0 to −2 were calculated, in a supercell of 72 atoms whose images lie 11.6 Å apart. There, at one mean-value k-point, away from Γ, VASP relaxed twelve defect structures with PBEsol, and then, with r²SCAN+rVV10, the best at each charge that the defect held. A relaxation stops, often at its first step in the second functional, once it is predicted to gain under 4 meV more in the first or 8 meV in the second, and that gain is counted. One that runs out of steps may have up to 50 meV left. The size correction (after Kumagai and Oba) uses a static permittivity of 18 to 32 by axis."], "caution": "Some of these results are doubtful; see the notes after them.", "values": {"host_band_gap_eV": 0.9, "stable_charges": [0, -2], "further_charges_may_be_stable": true, "transition_levels": [{"charges": "0/-2", "above_valence_band_eV": 0.78, "below_conduction_band_eV": 0.12}], "formation_energy_with_fermi_level_at_valence_band_top_eV": {"0": 1.51, "-1": 2.74, "-2": 3.06}, "formation_energy_with_fermi_level_in_mid_gap_eV": 1.51, "growth_for_these_energies": {"favours_the_defect": "most", "chemical_potentials_from_elements_at_0_K_eV": {"Se": -0.48}, "in_equilibrium_with": ["the phases into which the crystal would decompose, in its place", "elemental Ge", "solid GeSe from Alexandria"]}, "capture_of_a_carrier": {"charge_before": -1, "captures": "electron", "zero_phonon_line_eV": 0.58, "relaxation_energy_eV": 0.5, "mean_phonon_energy_meV": 17, "huang_rhys_factor": 29.6, "classical_barrier_to_nonradiative_capture_eV": 0.0, "emission_peak_if_radiative_eV": null, "emission_width_at_300_K_eV": null}}, "structure": {"cell": {"a": 5.785, "b": 3.664, "c": 12.435, "beta": 98.87}, "sites": [["Ge", "2e", 0.1215, 0.25, 0.1519], ["Ge", "2e", 0.255, 0.25, 0.4931], ["Ge", "2e", 0.3393, 0.25, 0.8312], ["Se", "2e", 0.5227, 0.25, 0.2841], ["S", "2e", 0.7333, 0.25, 0.9491], ["S", "2e", 0.9478, 0.25, 0.6117]], "relaxed_in": "r²SCAN+rVV10", "starting_structure": "a calculated one from the Alexandria database"}, "ground_state": {"method": "r²SCAN+rVV10", "program": "our DFT code", "energy_above_hull_meV_per_atom": 64, "magnetic_order": "none"}, "notes_on_the_results": {"notes": ["Aligned by the mean electrostatic potential, HSE06's valence-band top lies 0.14 eV below r²SCAN+rVV10's, and its conduction-band bottom 0.19 eV above r²SCAN+rVV10's, whose gap is 0.57 eV with the supercell's settings. Unless it is said below, a deep level stays put while those edges move, so its depth changes by that edge's shift.", "The level (0/−2) takes more than one electron at once (negative U), and there the charge −1 lies 0.46 eV higher.", "At a charge of −2, it has 3 Ge at 2.37 to 2.66 Å, and one Ge atom has moved 1.6 Å away from it. At a charge of 0, it has 1 S at 2.19 Å and 1 Ge at 2.52 Å, and one S atom has moved 1.0 Å away from it.", "These energies put the crystal 64 meV per atom above its competing phases of other formulas, so it is taken as level with them, which narrows the chemical potentials' range or fixes them. From its element at 0 K, whatever else that would form, it costs 0.48 eV less.", "At a charge of −1 the defect can capture an electron from the conduction-band bottom, which frees 0.58 eV. The atoms then move, by 6.0 amu^½ Å in mass-weighted distance, and give 0.50 eV to phonons, so the emission peaks at 0.07 eV. Of that relaxation, 0.06 eV is the correction for the cell's size, mostly for the ions' polarisation beyond it. The motion and its forces are only those within the cell. By the forces that set off that motion, the phonons' mean energy is 17 meV, and so the Huang–Rhys factor is 30. That makes the band 0.22 eV wide at half its height in the cold, and 0.39 eV at 300 K. The two states' parabolas cross 0.00 eV up, which is the classical barrier to capture without light. Any error in HSE06's gap passes into these energies. This capture is at the level (−1/−2), 0.32 eV above the valence-band top and 0.58 eV below the conduction-band bottom. That isn't among the levels above, since the state at a charge of −1 misses being stable by 0.46 eV where it comes nearest. In that state, with one unpaired electron and 66% of the atoms' spin on one Ge, two Se and one S, it has 3 Ge at 2.41 to 2.72 Å, and one Ge atom has moved 1.4 Å away from it. Stiff modes rule the phonons' mean energy, so the Huang–Rhys factor is a lower bound. By these energies so much of what the capture frees goes to phonons that it would hardly give light, so its peak and width are only for information. In our tests in GaN, this method's emission peaks were 0.15 to 0.9 eV too low.", "No run was made at a positive charge, since the search stops where PBEsol shows no level of the defect's own for more holes, so such a state isn't ruled out. That near the conduction-band bottom, and at so high a charge, (0/−2) may not lie in the gap at all, given the error of the correction for the cell's size.", "No growth is in equilibrium with so unstable a crystal. Its own atoms' chemical potentials are on average 0.06 eV higher than those that are used, and one element's may be many times that, which would shift the formation energies, but not the levels.", "The level (0/−2) lies inside r²SCAN's own conduction band, and would leave the gap if it moved with that edge to HSE06's. Each charge's spin was chosen at a k-point that splits degenerate levels, and in PBEsol unless another came close there, so a higher one may be the true one. Only its likeliest places were calculated, so a lower one may have been missed. Only the nearest neighbours are listed, so longer bonds may be left out.", "The remaining notes are on the crystal's structure and ground state.", "At its size, the gap in r²SCAN+rVV10 is typically 20 to 40% too narrow, by our tests, and can be under half the real one."], "on_the_method": {"known_error": "This sort of defect wasn't checked systematically, but donors' levels deeper than 0.1 eV were 0.4 eV from measured ones on average, and anion vacancies' 0.6 eV; formation energies were 0.5 eV off for Schottky and Frenkel pairs, nearly all in halides, and a like calculation of neutral oxygen vacancies was 0.8 eV off."}}, "run_times": {"this_property": ["Our DFT code, r²SCAN single point, 2 runs (12 atoms): 9 s (40 k-points) and 20 s (144 k-points) on 4 vCPUs (AMD EPYC).", "Our DFT code, r²SCAN single point with band energies (12 atoms, 100 k-points, bands at 148 k-points): 15 s on 16 vCPUs (AMD EPYC).", "Our DFT code, r²SCAN single point with band energies, 2 runs (12 atoms, 100 k-points): 17 s (bands at 22 k-points) and 17 s (bands at 30 k-points) on 4 vCPUs (AMD EPYC).", "Our DFT code, HSE06 single point with band energies (12 atoms, 70 k-points, bands at 6 k-points): 3.4 min on 16 vCPUs (AMD EPYC).", "Our DFT code, r²SCAN single point with band energies (12 atoms, 70 k-points, bands at 4 k-points): 19 s on 4 vCPUs (AMD EPYC).", "Our DFT code, r²SCAN DFPT Γ-point phonons, permittivity and Born charges with their ground state (12 atoms, 100 k-points, further k-points of its own for the field's response): 1.7 min on 16 vCPUs (AMD EPYC).", "pydefect, finite-size charge corrections, 9 runs: 2 to 4 s each on 4 vCPUs, summing to 24 s.", "Its runs, timed or not, include those on the perfect crystal, and any on an element, but not those behind its hull of competing phases."]}}